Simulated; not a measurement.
{"formula": "Y3RhIr2Zn3", "space_group": "P-62m", "property": "relaxed structure and formation energy", "method": {"name": "r²SCAN", "program": "our DFT code", "known_error": "On alloys and other crystals with few anions or none in our tests, it missed measured formation enthalpies by 0.05 eV per atom and volumes by 1.5% on average. Its competing phases and elements may have used any of our builds. Put on one zero, their energies agreed within 0.13 meV per atom in nine of ten, but about one magnetic run in fifty ended in another state."}, "notes": ["A learned potential took the relaxation's first steps, and DFT finished it. No distortion of lower symmetry was looked for, except any that an order of spins or orbitals brings, so the crystal may be unstable against one.", "The values with spin–orbit coupling rest on a further run, with no atom moved. All the others leave it out. In our tests on six compounds, our DFT code and VASP differed by 0.01 eV per atom on average in the coupling's effect on the formation energy.", "The hull is built from a list of measured and predicted phases of these elements, in the same method. Most of those were relaxed by a learned potential and then loosely by DFT, which in a few left the potential's cell as it was.", "In our tests the cohesive energies of 22 transition metals missed by 0.4 eV per atom on average, and a compound carries its elements' errors in proportion.", "The states at the Fermi level are averaged over about 0.1 eV.", "The formation energy is relative to hcp Y (ferromagnetic in r²SCAN, unlike the real metal; the moments lower that metal by about 40 meV per Y atom), fcc Rh, fcc Ir and hcp Zn.", "Our list of phases has no other structure of this formula, so none was compared."], "values": {"formation_energy_eV_per_atom": -0.744, "energy_above_hull_meV_per_atom": 7, "cohesive_energy_eV_per_atom": 4.8, "band_gap_eV": 0.0, "states_at_fermi_level_per_eV_per_atom": 0.43, "unenhanced_sommerfeld_coefficient_mJ_per_K2_per_mol_of_atoms": 1.01, "density_g_per_cm3": 9.32, "volume_Å3_per_atom": 18.81, "magnetic_order": "none", "formation_energy_with_spin_orbit_eV_per_atom": -0.728, "band_gap_with_spin_orbit_eV": 0.0, "states_at_fermi_level_with_spin_orbit_per_eV_per_atom": 0.44, "dimensions_of_bonding": 3, "is_polar": false, "nearest_neighbours_Å": {"Rh–Zn": 2.61, "Ir–Zn": 2.72, "Y–Rh": 2.88}, "neighbours": {"Y": "1 Rh at 2.88 Å, 4 Ir at 2.90 Å and 6 Zn (2 at 3.14 and 4 at 3.18 Å)", "Rh": "6 Zn at 2.61 Å and 3 Y at 2.88 Å", "Ir": "3 Zn at 2.72 Å and 6 Y at 2.90 Å", "Zn": "2 Rh at 2.61 Å, 2 Ir at 2.72 Å, 2 Zn at 3.01 Å and 6 Y (2 at 3.14 and 4 at 3.18 Å)"}, "shortest_distances_of_other_pairs_Å": {"Y–Y": 3.71, "Rh–Rh": 3.91, "Ir–Ir": 3.91}, "lowest_mixture_of_other_formulas": [{"formula": "YIrZn", "space_group": "Pnma", "share_of_atoms": 0.667, "formation_energy_eV_per_atom": -0.75, "structure_is_by_analogy": true}, {"formula": "YRhZn", "space_group": "Pnma", "share_of_atoms": 0.333, "formation_energy_eV_per_atom": -0.753, "structure_is_from": "the Materials Project"}], "energy_above_that_mixture_meV_per_atom": 7}, "structure": {"cell": {"a": 7.076, "c": 3.905}, "sites": [["Y", "3f", 0.4075, 0, 0], ["Rh", "1a", 0, 0, 0], ["Ir", "2d", "1/3", "2/3", 0.5], ["Zn", "3g", 0.7548, 0, 0.5]], "relaxed_in": "r²SCAN", "before_relaxation": {"source": "a calculated one from the Open Quantum Materials Database", "space_group": "P-62m", "cell": {"a": 7.133, "c": 3.933}, "sites": [["Y", "3f", 0.4079, 0, 0], ["Rh", "1a", 0, 0, 0], ["Ir", "2d", "1/3", "2/3", 0.5], ["Zn", "3g", 0.7537, 0, 0.5]]}}, "notes_on_the_results": {"notes": ["No lower state came from starting with parallel or opposed spins."]}, "run_times": {"relaxation_and_ground_state": ["The learned potential PET-MAD, first guess at the structure, which DFT may not use (9 atoms): 15 s on 4 vCPUs (AMD EPYC).", "Our DFT code, r²SCAN single point, 11 runs: from 9 s (9 atoms, 225 k-points, light settings) to 39 s (18 atoms, 5×5×5 k-mesh, spin-polarised, light settings) on 4 vCPUs (AMD EPYC), summing to 3.4 min.", "Our DFT code, r²SCAN single point (18 atoms, 162 k-points, spin-polarised, light settings): 23 s on 16 vCPUs (AMD EPYC).", "Our DFT code, r²SCAN relaxation (9 atoms, 270 k-points, 4 steps): 21 s on 4 vCPUs (AMD EPYC).", "Our DFT code, r²SCAN relaxation (9 atoms, 637 k-points, 5 steps): 16 s on 16 vCPUs (AMD EPYC).", "Our DFT code, r²SCAN single point with band energies (9 atoms, 360 k-points, bands at 144 k-points): 10 s on 16 vCPUs (AMD EPYC).", "Our DFT code, r²SCAN single point with density of states (9 atoms, 128 k-points, 1,024-point k-mesh for the density of states): 17 s on 4 vCPUs (AMD EPYC).", "Our DFT code, r²SCAN+SOC single point with density of states (9 atoms, 128 k-points, 1,024-point k-mesh for the density of states): 23 s on 16 vCPUs (AMD EPYC).", "Together these used 36 vCPU-minutes."]}}